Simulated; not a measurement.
{"formula": "Sc3Zr3CuTe2", "space_group": "P-62m", "property": "plasma frequency and Fermi velocity", "method": {"name": "r²SCAN", "program": "The DFT code and BoltzTraP2 26.3.1", "known_error": "In our tests on 28 metals, its plasma frequencies missed the measured ones by 13% in the median and were mostly too high, most of all in the magnets Fe and FeSn, at 1.7 and 2.6 times the measured."}, "notes": ["BoltzTraP2 interpolated the bands from 120 irreducible k-points. The sums over the Fermi surface are at 300 K, without spin–orbit coupling. The plasma frequency is Drude's, unscreened. All electrons are taken to have one mean free path λ, which isn't calculated. Correlations that make electrons heavier are left out."], "caution": "Some of these results are doubtful; see the notes after them.", "values": {"plasma_frequency_eV": 3.01, "rms_fermi_velocity_1e5_m_per_s": 3.47, "resistivity_times_mean_free_path_1e-16_ohm_m2": 19.1, "lowest_plasma_frequency_eV": 1.13, "highest_plasma_frequency_eV": 4.97, "resistivity_times_mean_free_path_along_best_axis_1e-16_ohm_m2": 7.05, "resistivity_times_mean_free_path_along_worst_axis_1e-16_ohm_m2": 134}, "structure": {"cell": {"a": 7.761, "c": 3.677}, "sites": [["Sc", "3f", 0.2432, 0, 0], ["Zr", "3g", 0.5953, 0, 0.5], ["Cu", "1b", 0, 0, 0.5], ["Te", "2c", "1/3", "2/3", 0]], "relaxed_in": "r²SCAN", "starting_structure": "a calculated one from the Open Quantum Materials Database"}, "ground_state": {"method": "r²SCAN", "program": "dft", "energy_above_hull_meV_per_atom": 44, "magnetic_order": "none"}, "notes_on_the_results": {"notes": ["The plasma frequency is 1.13 eV in the ab plane and 4.97 along c, with a root mean square of 3.01. On their own k-mesh, these sums have 0.61 states per eV and atom at the Fermi level.", "The resistivity times λ is 134 × 10⁻¹⁶ Ω m² in the ab plane and 7.05 along c, with a harmonic mean of 19.1.", "Its free electrons move almost only along one direction. Such a metal often opens a gap by a Peierls distortion, which needs a larger cell or less symmetry than the relaxation allows."]}, "run_times": {"this_property": ["r²SCAN single point with band energies (9 atoms, 275 k-points, bands at 49 k-points): 23 s on 4 vCPUs (Intel Xeon).", "r²SCAN single point with band energies, 2 runs (9 atoms, 275 k-points): 13 s (bands at 120 k-points) and 18 s (bands at 320 k-points) on 16 vCPUs (AMD EPYC).", "BoltzTraP2, band interpolation and Boltzmann transport, 2 runs (9 atoms, 8 bands): 3 s (49 irreducible k-points) and 5 s (120 irreducible k-points) on 4 vCPUs (Intel Xeon).", "Together these used 10 vCPU-minutes."]}}